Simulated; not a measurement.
{"formula": "LaNi2Zn", "space_group": "Pmmn", "property": "electric field gradients and quadrupole couplings", "method": {"name": "r²SCAN", "program": "our DFT code", "known_error": "In our tests on 74 crystals, 83 quadrupole couplings of various elements lay typically 10% from the measured ones, and within 25% four times in five, though small ones can be far off."}, "notes": ["The gradients are for atoms at rest. Vzz is the tensor's principal value of largest size. A coupling is the size of eQVzz/h, for the isotope's tabulated quadrupole moment Q (Stone, IAEA, INDC(NDS)-0833, 2021).", "The gradient at Ni is less sure than the known error says. In our repeats of gradients over 0.3 × 10²¹ V/m² that passed our other checks, our DFT code's and VASP's sizes differed by over a quarter at 17 of 48 sites of Ni and 12 of 44 of Ir, against 4% of all others."], "caution": "Some of these results are doubtful; see the notes after them.", "values": {"sites": {"La": {"Vzz_1e21_V_per_m2": -8.22, "asymmetry": 0.1, "Vzz_axis": "along c", "isotope": "139La", "quadrupole_coupling_size_MHz": 40.9, "highest_NQR_line_MHz": 8.76}, "Ni": {"Vzz_1e21_V_per_m2": 5.46, "asymmetry": 0.24, "isotope": "61Ni", "quadrupole_coupling_size_MHz": 21.4, "highest_NQR_line_MHz": 10.8}, "Zn": {"Vzz_1e21_V_per_m2": 7.33, "asymmetry": 0.34, "isotope": "67Zn", "quadrupole_coupling_size_MHz": 21.6, "highest_NQR_line_MHz": 6.35}}}, "structure": {"origin_choice": 2, "cell": {"a": 4.176, "b": 6.556, "c": 5.255}, "sites": [["La", "2a", 0.25, 0.25, 0.1408], ["Ni", "4e", 0.25, 0.0598, 0.6179], ["Zn", "2b", 0.25, 0.75, 0.3578]], "relaxed_in": "r²SCAN", "starting_structure": "a calculated one from the Alexandria database"}, "ground_state": {"method": "r²SCAN", "program": "our DFT code", "energy_above_hull_meV_per_atom": 21, "magnetic_order": "none"}, "notes_on_the_results": {"notes": ["At Ni and Zn, a coarser mesh of k-points may change the gradient by up to a quarter, or by 0.04 × 10²¹ V/m² where it is small.", "The remaining notes are on the crystal's structure and ground state.", "The crystal lies 21 meV per atom above another structure of this formula, one from OQMD in space group R-3m."]}, "run_times": {"this_property": ["Our DFT code, r²SCAN single point with electric field gradients, 2 runs (8 atoms): 17 s (1,232 k-points) and 20 s (2,772 k-points) on 16 vCPUs (AMD EPYC)."]}}